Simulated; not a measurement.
{"formula": "Zn3(PO4)2·8H2O", "space_group": "C2/m", "property": "spin–orbit splittings at the band edges", "method": {"name": "r²SCAN with spin–orbit coupling", "program": "dft", "known_error": "In our tests on 11 semiconductors with no atom heavier than tellurium, r²SCAN's split-off energies were typically 5% under the measured ones (in Carrier and Wei, arXiv:cond-mat/0403409), while its gaps are usually too narrow, and its spin splittings have had only one test against measurement (Sakano et al., arXiv:1205.3005)."}, "notes": ["The bands, and so the gap, were made self-consistent with spin–orbit coupling, with no atom moved.", "The crystal has an inversion, which with time reversal keeps every level twofold, so no band's spins are split.", "Coordinates of k are in the reciprocal axes of the conventional cell.", "The remaining notes are on the crystal's structure and ground state.", "The gap in r²SCAN+rVV10 is typically 20 to 30% too narrow, by our tests."], "values": {"r²SCAN_gap_without_the_coupling_eV": 4.87, "r²SCAN_gap_with_the_coupling_eV": 4.87, "valence_top_at": "near k = (0.96, 0, −0.5)", "conduction_bottom_at": "Γ", "valence_spin_splitting_meV": 0, "valence_spin_splitting_coefficient_α_eV_Å": 0, "conduction_spin_splitting_meV": 0, "conduction_spin_splitting_coefficient_α_eV_Å": 0}, "structure": {"cell": {"a": 9.947, "b": 12.983, "c": 4.646, "beta": 104.99}, "sites": [["Zn", "2a", 0, 0, 0], ["Zn", "4g", 0, 0.3865, 0], ["H", "8j", 0.0357, 0.2159, 0.2802], ["H", "8j", 0.1259, 0.0836, 0.6374], ["H", "8j", 0.129, 0.301, 0.484], ["H", "8j", 0.1901, 0.13, 0.9565], ["P", "4i", 0.3129, 0, 0.384], ["O", "4i", 0.1548, 0, 0.3781], ["O", "4i", 0.394, 0, 0.7144], ["O", "8j", 0.1028, 0.2713, 0.2823], ["O", "8j", 0.1005, 0.1185, 0.806], ["O", "8j", 0.1577, 0.4005, 0.7704]], "relaxed_in": "r²SCAN+rVV10", "starting_structure": "a guess, made by putting other elements into another crystal's structure, and relaxing or resizing it with learned potentials"}, "ground_state": {"method": "r²SCAN+rVV10", "program": "dft", "energy_above_hull_meV_per_atom": 0, "magnetic_order": "none"}, "notes_on_the_results": {"notes": ["Without the coupling, neither edge is a threefold level that lies clear of the other bands, so no split-off energy is given."]}, "run_times": {"this_property": ["r²SCAN single point (37 atoms, 36 k-points): 22 s on 4 vCPUs (Intel Xeon).", "r²SCAN single point (37 atoms, 144 k-points): 13 s on 16 vCPUs (Intel Xeon).", "r²SCAN single point with band energies, 3 runs (37 atoms, 36 k-points): from 7 s (bands at 19 k-points) to 26 s (bands at 92 k-points) on 16 vCPUs (Intel Xeon), summing to 45 s.", "r²SCAN+SOC single point with band energies (37 atoms, 36 k-points, with a search for the band edges over many further k-points): 30 s on 16 vCPUs (Intel Xeon).", "Together these used 25 vCPU-minutes."]}}